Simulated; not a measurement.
{"formula": "BaMn3O6", "space_group": "C2/m", "property": "orbital make-up of the electronic states", "method": {"name": "r²SCAN+U (U = 1.7 eV on Mn), with Löwdin's projections of the states", "program": "our DFT code", "known_error": "In our tests on eleven compounds of Cr to Ni, VASP's U, which acts on other orbitals than our DFT code's, gave the d states 1 to 9 points more of the valence edge, in one made the lowest empty state another band's, and moved the d states' centre up by up to 0.4 eV and the anion's p down by up to 0.6 in the five where those were compared, while another choice of orbitals often changes a share by 10 to 60% of itself."}, "notes": ["Our DFT code projects the states on free atoms' orbitals, made orthogonal by Löwdin's method, and our own script averages over energy, so counts and shares are approximate.", "A shell's centre is the mean energy of the middle 80% of its filled states, over all its element's atoms, and its marks are the means around their 10% and 90% points. Its count includes its share of the bonds, so a formally empty shell has one too.", "What a shell has below the lowest energy that is counted, as in the 2s bands of N, O and F, is left out, so its count can be short.", "Energies are from the Fermi level, and states are counted down to −12 eV, or −17 for Ba 5p. A shell may have gaps between its marks, so its centre is a mean and needn't be a level. Weight in a distant band can pull a mark far out, and the centre too.", "The U lowers the filled states of the shell that it acts on and raises the empty ones, so these figures depend on its size.", "Densities of states are of both spins, and are converged to about 5%, except beside narrow peaks and in dips. Those at the Fermi level are averaged over about 0.1 eV, so beside a steep edge they take in its tail.", "The rest of the states lies in shells that aren't named, such as most elements' outer s, or in no orbital, as between the atoms. Most metals' empty p shells aren't projected on, so their neighbours' counts and shares take in part of that weight.", "The empty d shell of Ba is projected on for the shares, and not for the counts.", "The d shell of Ba is wide enough to take in part of the neighbours' states, so its weight at the Fermi level can be too high.", "These states are calculated without spin–orbit coupling, which would split Ba 5p.", "The remaining notes are on the crystal's structure and ground state.", "r²SCAN+U can choose the wrong magnetic order, or give one to a crystal that really has none."], "caution": "The crystal's structure or ground state is in some doubt; see the notes after the results.", "structure": {"cell": {"a": 20.867, "b": 3.996, "c": 5.682, "beta": 98.04}, "sites": [["Ba", "4i", 0.4319, 0, 0.2155], ["Mn", "4i", 0.0633, 0, 0.2821], ["Mn", "4i", 0.2063, 0, 0.3521], ["Mn", "4i", 0.2058, 0, 0.8511], ["O", "2a", 0, 0, 0], ["O", "2c", 0, 0, 0.5], ["O", "4i", 0.1441, 0, 0.5636], ["O", "4i", 0.1453, 0, 0.0742], ["O", "4i", 0.2711, 0, 0.6356], ["O", "4i", 0.2737, 0, 0.1386], ["O", "4i", 0.4357, 0, 0.7187]], "relaxed_in": "r²SCAN+U (U = 1.7 eV on Mn)", "starting_structure": "a calculated one from the Materials Project"}, "values": {"filled_shells": {"Ba 5p": {"electrons_per_atom": 5.9, "centre_eV": -11.18, "lower_mark_eV": -11.5, "upper_mark_eV": -9.8}, "Mn 3d": {"electrons_per_atom": 4.9, "centre_eV": -4.48, "lower_mark_eV": -6.9, "upper_mark_eV": -1.5}, "O 2p": {"electrons_per_atom": 5.1, "centre_eV": -3.86, "lower_mark_eV": -6.7, "upper_mark_eV": -1.3}}, "states_at_the_fermi_level_per_eV_per_atom": 0.13, "mean_states_per_eV_per_atom_in_ranges_from_the_fermi_level": {"−1.5 to 0 eV": 0.41, "−0.3 to 0 eV": 0.13, "0 to 0.3 eV": 0.14, "0 to 1.5 eV": 0.2}, "shares_at_the_fermi_level_percent": {"Mn 3d": 47, "O 2p": 47, "the rest": 6}, "states_at_the_fermi_level_per_eV_per_atom_of_its_element": {"Ba 5d": 0.004, "Mn 3d": 0.2, "O 2p": 0.1}}, "ground_state": {"method": "r²SCAN+U", "program": "our DFT code", "energy_above_hull_meV_per_atom": 57, "magnetic_order": "ferromagnetic", "kind_of_order_is_decided_in_this_method": false}, "notes_on_the_results": {"notes": ["Within 1.5 eV of the Fermi level the density of states, per eV and atom and averaged over about 0.1 eV, is highest (0.89) at −1.45 eV. It stays above half of that from −2.23 to −1.07 eV. Within 1.5 eV of the Fermi level it is lowest (0.13) at the Fermi level.", "The remaining notes are on the crystal's structure and ground state.", "The magnetic order is undecided, since the lowest states are too close to rank with confidence.", "The electrons with a U may settle in several states, and this is the lowest that a search found in this cell.", "The crystal comes out as a metal with its U, which suits insulators: a U favours moments, and an order of charges or orbitals that would open a gap can be missed."]}, "run_times": {"this_property": ["Our DFT code, r²SCAN+U single point with density of states, 2 runs (20 atoms, 567 k-points, 3,468-point k-mesh for the density of states, spin-polarised): 3.8 to 5.2 min each on 16 vCPUs (AMD EPYC).", "Of these, the runs added for the analysis of the shells (methods run: r²SCAN+U) used 83 vCPU-minutes.", "Of these, the runs added for the analysis of the Fermi level (methods run: r²SCAN+U) used 60 vCPU-minutes.", "A calculation may also rest on runs that weren't added for it."]}}